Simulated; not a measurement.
{"formula": "CuAlTeS", "space_group": "Cc", "property": "point defect", "of": {"defect": "N on Te's site"}, "method": {"name": "r²SCAN supercell at one k-point, searched from several starting structures in PBEsol, corrected for its size, and set against HSE06's band edges", "program": "VASP 6.6.1, with our DFT code for the band edges and the permittivity, and pydefect 0.10.1 for the correction", "known_error": "Twenty-four acceptors' levels were 0.26 eV from measured ones on average, and mostly too deep; formation energies were 0.5 eV off for Schottky and Frenkel pairs, nearly all in halides, and a like calculation of neutral oxygen vacancies was 0.8 eV off."}, "notes": ["Charges from +1 to −1 were calculated, in a supercell of 48 atoms whose images lie 10.5 Å apart. There, at one mean-value k-point, away from Γ, VASP relaxed eight defect structures with PBEsol, and then, with r²SCAN, the best at each charge that the defect held. A relaxation stops, often at its first step in the second functional, once it is predicted to gain under 4 meV more in the first or 8 meV in the second, and that gain is counted. One that runs out of steps may have up to 50 meV left. The size correction (after Kumagai and Oba) uses a static permittivity of 9.3 to 9.8 by axis.", "N₂ is taken as no richer than at 1000 K and 1 bar, and all else is at 0 K.", "The remaining notes are on the crystal's structure and ground state.", "r²SCAN puts Cu's and Ag's filled d levels too high, so such a compound's gap is typically 0.6 to 1.1 eV too narrow, and can close."], "caution": "Some of these results are doubtful; see the notes after them.", "structure": {"cell": {"a": 8.003, "b": 8.001, "c": 6.83, "beta": 124.73}, "sites": [["Cu", "4a", 0, 0.1511, 0], ["Al", "4a", 0.0449, 0.3941, 0.4986], ["Te", "4a", 0.148, 0.121, 0.7497], ["S", "4a", 0.15, 0.3788, 0.249]], "relaxed_in": "r²SCAN", "starting_structure": "a calculated one from the Open Quantum Materials Database"}, "values": {"host_band_gap_eV": 2.48, "stable_charges": [0, -1], "transition_levels": [{"charges": "0/-1", "above_valence_band_eV": 0.07, "below_conduction_band_eV": 2.41, "kind": "shallow acceptor"}], "formation_energy_with_fermi_level_at_valence_band_top_eV": {"0": 3.19, "-1": 3.27}, "formation_energy_with_fermi_level_in_mid_gap_eV": 2.02, "growth_for_these_energies": {"favours_the_defect": "most", "chemical_potentials_from_elements_at_0_K_eV": {"N": -1.75, "Te": 0.0}, "in_equilibrium_with": ["the phases into which the crystal would decompose, in its place", "solid CuAlTe₂ from the Materials Project", "solid AlN from the Materials Project", "solid CuTe from our own calculations"]}}, "ground_state": {"method": "r²SCAN", "program": "our DFT code", "energy_above_hull_meV_per_atom": 45, "magnetic_order": "none"}, "notes_on_the_results": {"notes": ["Aligned by the mean electrostatic potential, HSE06's valence-band top lies 0.63 eV below r²SCAN's, and its conduction-band bottom 0.02 eV above r²SCAN's, whose gap is 1.84 eV with the supercell's settings. These values leave out spin–orbit coupling, which narrows the ground state's gap by 0.02 eV. Unless it is said below, a deep level stays put while those edges move, so its depth changes by that edge's shift.", "The level (0/−1) is shallow: no deeper state of its hole was found by a search that began in PBEsol, and a hydrogen-like model with a calculated band mass of 0.49 free-electron masses binds it by roughly 0.075 eV.", "At a charge of −1, it has 2 Al at 1.85 Å and 2 Cu at 1.92 to 1.99 Å, where Te had 2 Cu at 2.59 Å and 2 Al at 2.61 Å, and lies 0.5 Å off the site, and 2 Cu atoms have moved 1.1 to 1.3 Å towards the defect's site.", "These energies put the crystal 45 meV per atom above its competing phases of other formulas, so it is taken as level with them, which narrows the chemical potentials' range or fixes them.", "Only the nearest neighbours are listed, so longer bonds may be left out. HSE06 often makes so wide a gap too narrow, by a few tenths of an eV or, in the widest, by over 2 eV, so levels may lie further from one edge or both than is given, and one just inside the true gap may be missed. The edges' error also passes into the formation energies of charged states, and of those with a shallow or localised carrier."]}, "run_times": {"this_property": ["Our DFT code, r²SCAN single point (8 atoms, 60 k-points): 6 s on 4 vCPUs (AMD EPYC 9R45).", "Our DFT code, HSE06 single point with band energies (8 atoms, 60 k-points, bands at 2 k-points): 96 s on 16 vCPUs (Intel Xeon).", "Our DFT code, r²SCAN single point with band energies (8 atoms, 5×5×5 k-mesh, bands at 4 k-points): 8 s on 4 vCPUs (AMD EPYC 9R45).", "Our DFT code, r²SCAN DFPT Γ-point phonons, permittivity and Born charges with their ground state (8 atoms, 80 k-points, 288-point k-mesh for the density and further k-points of its own for the field's response): 86 s on 16 vCPUs (AMD EPYC).", "pydefect, finite-size charge corrections, 7 runs: 2 to 3 s each on 4 vCPUs (AMD EPYC), summing to 15 s.", "Its runs, timed or not, include those on the perfect crystal, and any on an element, but not those behind its hull of competing phases."]}}